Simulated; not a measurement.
{"formula": "MgCdS2", "space_group": "P-4m2", "property": "large polarons", "method": {"name": "r²SCAN, by Fröhlich's model and Feynman's solution of it, from the band masses, the Born charges and the vibrations at Γ", "program": "dft", "known_error": "In our tests on six simple semiconductors and halides, the electrons' coupling lay within 20% of the value that follows from measurements in five (listed by Devreese, arXiv:cond-mat/0004497) and was half of it in CuCl (whose measured phonon we took from memory), and holes, edges of d or f bands and compounds of Pb, Bi or Po weren't tested."}, "notes": ["Masses are in electron masses, at the polar phonons' energy from each band edge, and α is the Fröhlich coupling. The model leaves out short-range forces, which can trap a carrier whatever its α.", "The remaining notes are on the crystal's structure and ground state.", "The gap in r²SCAN is typically 20 to 30% too narrow, by our tests."], "caution": "The crystal's structure or ground state is in some doubt; see the notes after the results.", "values": {"electron_frohlich_coupling": 0.784, "electron_polaron_binding_meV": 33, "electron_polaron_mass_m_e": 0.27, "hole_frohlich_coupling": 1.61, "hole_polaron_binding_meV": 68, "hole_polaron_mass_m_e": 1.4, "mean_longitudinal_polar_phonon_meV": 41}, "structure": {"cell": {"a": 4.086, "c": 5.744}, "sites": [["Mg", "1a", 0, 0, 0], ["Cd", "1c", 0.5, 0.5, 0.5], ["S", "2g", 0, 0.5, 0.2366]], "relaxed_in": "r²SCAN", "starting_structure": "a calculated one from the Alexandria database"}, "ground_state": {"method": "r²SCAN", "program": "dft", "energy_above_hull_meV_per_atom": 17, "magnetic_order": "none"}, "notes_on_the_results": {"notes": ["ε∞ is 4.52 and ε₀ is 7.50, and 1/ε∞ − 1/ε₀, as a mean over directions, is 0.0881. The longitudinal polar modes that screen most lie between 32 and 48 meV.", "Electrons, at Γ: the conductivity mass is 0.23, and α uses ⟨√m⟩² = 0.23. Summed over the polar modes, α is 0.78, and with a mean phonon of 41 meV the length √(ħ/2mω) is 19.9 Å. The polaron is bound by 32.6 meV, and its mass is 0.27.", "Holes, at Γ: the conductivity mass is 0.99, and α uses ⟨√m⟩² = 0.99, over 2 bands. Summed over the polar modes, α is 1.61, and with a mean phonon of 41 meV the length √(ħ/2mω) is 9.7 Å. The polaron is bound by 67.9 meV, and its mass is 1.4. With the band's anisotropy, the coupling is taken to add to the polaron's mass as α = 1.81 would in a round band. The bands' mixing, which is left out, would make the polaron heavier. By direction and band, the masses run from about 0.24 to 3.7 or more, so one mass stands for them only roughly.", "The remaining notes are on the crystal's structure and ground state.", "Learned potentials relaxed some other structures of this formula and put them higher, and DFT didn't calculate them, so one may still be lower."]}, "run_times": {"this_property": ["r²SCAN DFPT Γ-point phonons, permittivity and Born charges with their ground state (4 atoms, 150 k-points, 600-point k-mesh for the field's response in a reduced basis): 65 s on 4 vCPUs (AMD EPYC).", "r²SCAN single point with band energies (4 atoms, 96 k-points, bands at 49 k-points): 3 s on 4 vCPUs (AMD EPYC).", "Together these used 4.5 vCPU-minutes."]}}